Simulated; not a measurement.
{"formula": "Sc3Co2Si4", "space_group": "C2/m", "property": "surface energy and work function", "of": {"face": "(1 0 0)", "termination": "half a plane of Sc, with Si at 0.88 Å beneath it as cut"}, "method": {"name": "r²SCAN on a slab", "program": "dft", "known_error": "In our r²SCAN tests, work functions were 0.2 eV too low on average and up to 0.7 (37 faces of 16 crystals), and five elements' mean surface energies within 21% of measurement; compounds' are untested."}, "notes": ["The slab has no spin, so any moment that Co would take up at the face is left out.", "The surface stress is rough: in our test on one face of a metal, it went from 0.8 to 1.9 N/m with the mesh and the thickness.", "The cut leaves half of one plane on each side, and a face that ends in a whole plane can have very different values.", "The cut breaks 27.5 Sc–Si (2.82 to 3.02 Å), 10.3 Sc–Sc (3.16 to 3.49 Å), 6.9 Sc–Co (2.97 Å) and 3.4 Si–Si (2.63 Å) bonds per nm², for the two new faces together.", "The slab is bare and stoichiometric. A learned potential (PET-OMat) chose its cut and starting positions, from which r²SCAN relaxed it. A reconstruction may have been missed, and no other thickness was tried.", "The remaining notes are on the crystal's structure and ground state.", "r²SCAN puts the magnetic metals Cr, Fe and Co too low in energy beside many of their compounds, so one that has been made can seem unstable, most of all where that element is among its competing phases."], "values": {"surface_energy_J_per_m2": 1.64, "work_function_eV": 3.48, "tensile_surface_stress_averaged_over_directions_N_per_m": 1.1, "outer_atoms_move_out_from_slab_middle_A": {"Sc": -0.38}}, "structure": {"cell": {"a": 9.893, "b": 3.906, "c": 7.46, "beta": 107.41}, "sites": [["Sc", "2a", 0, 0, 0], ["Sc", "4i", 0.3782, 0, 0.3067], ["Co", "4i", 0.3109, 0, 0.6314], ["Si", "4i", 0.0937, 0, 0.4063], ["Si", "4i", 0.2828, 0, 0.9217]], "relaxed_in": "r²SCAN", "starting_structure": "a calculated one from the Alexandria database", "slab": {"atoms": 54, "thickness_A": 14.2, "surface_cell": {"a": 3.91, "b": 14.92, "gamma": 90.0}}}, "ground_state": {"method": "r²SCAN", "program": "dft", "energy_above_hull_meV_per_atom": 24, "magnetic_order": "none"}, "notes_on_the_results": {"notes": ["Another cut of this face gives 1.63 J/m², as the mean of its two sides."]}, "run_times": {"this_property": ["The learned potential PET-OMat, first guess at the structure, which DFT may not use (9 atoms): 6 s on 4 vCPUs (Intel Xeon).", "The learned potential PET-OMat, screening and relaxations of candidate slabs, 3 runs (at most 112 atoms): from 24 s (1 face) to 3.6 min (17 faces) on 16 vCPUs, summing to 4.5 min.", "r²SCAN relaxation in a fixed cell, 4 runs (cell with vacuum): from 35 s (18 atoms, 100 k-points, 5 steps) to 4.4 min (54 atoms, 30 k-points, 6 steps) on 16 vCPUs (Intel Xeon), summing to 7.4 min.", "r²SCAN single point, 8 runs: from 26 s (9 atoms, 1,568 k-points) to 1.9 min (54 atoms, 56 k-points, cell with vacuum) on 16 vCPUs (Intel Xeon), summing to 7.8 min.", "Together these used 5.3 vCPU-hours.", "These runs were for 4 cuts of its faces together."]}}